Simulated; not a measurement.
{"formula": "BaPd2InGa", "space_group": "P4/nmm", "property": "electric field gradients and quadrupole couplings", "method": {"name": "r²SCAN", "program": "our DFT code", "known_error": "In our tests on 74 crystals, 83 quadrupole couplings of various elements lay typically 10% from the measured ones, and within 25% four times in five, though small ones can be far off."}, "notes": ["The gradients are for atoms at rest. Vzz is the tensor's principal value of largest size. A coupling is the size of eQVzz/h, for the isotope's tabulated quadrupole moment Q (Stone, IAEA, INDC(NDS)-0833, 2021). A site's number counts its element's sites in the structure's order.", "Spin–orbit coupling is left out, which can move the gradients at and beside In. In our tests it moved some heavy elements' by next to nothing, and Bi's in Bi₂Se₃ by over half."], "caution": "Some of these results are doubtful; see the notes after them.", "structure": {"origin_choice": 2, "cell": {"a": 4.595, "c": 10.77}, "sites": [["Ba", "2c", 0.25, 0.25, 0.2337], ["Pd", "2a", 0.75, 0.25, 0], ["Pd", "2c", 0.25, 0.25, 0.6484], ["In", "2b", 0.75, 0.25, 0.5], ["Ga", "2c", 0.25, 0.25, 0.8925]], "relaxed_in": "r²SCAN", "starting_structure": "a calculated one from the Open Quantum Materials Database"}, "values": {"sites": {"Ba": {"Vzz_1e21_V_per_m2": 1.25, "asymmetry": 0.0, "isotope": "137Ba", "quadrupole_coupling_size_MHz": 7.13, "highest_NQR_line_MHz": 3.57}, "Pd1": {"Vzz_1e21_V_per_m2": 9.3, "asymmetry": 0.0, "isotope": "105Pd", "quadrupole_coupling_size_MHz": 148, "highest_NQR_line_MHz": 44.5}, "Pd2": {"Vzz_1e21_V_per_m2": -4.96, "asymmetry": 0.0, "isotope": "105Pd", "quadrupole_coupling_size_MHz": 79.2, "highest_NQR_line_MHz": 23.8}, "In": {"Vzz_1e21_V_per_m2": -2.34, "asymmetry": 0.0, "isotope": "115In", "quadrupole_coupling_size_MHz": 43.7, "highest_NQR_line_MHz": 7.28}, "Ga": {"Vzz_1e21_V_per_m2": -2.9, "asymmetry": 0.0, "Vzz_axis": "along c (towards a neighbouring Pd)", "isotope": "69Ga", "quadrupole_coupling_size_MHz": 12.0, "highest_NQR_line_MHz": 6.0}}}, "ground_state": {"method": "r²SCAN", "program": "our DFT code", "energy_above_hull_meV_per_atom": 31, "magnetic_order": "none"}, "notes_on_the_results": {"notes": ["By Löwdin's projections, Ga's p orbital along the axis of Vzz holds 0.77 electrons, and the two across it 0.67 each on average. These counts move charge from anions to cations, so they compare only between sites with like neighbours, and to about 0.03 electron. In our tests an imbalance of under 0.2 electron followed the gradient poorly.", "The gradient at Pd1 and Pd2 is what is left of large parts that cancel. In our repeats of gradients over 0.3 × 10²¹ V/m² that passed our other checks, our DFT code's and VASP's sizes differed by over a quarter at 3 of 36 sites of Pd and 12 of 55 of Pt.", "At Ba, Pd1, Pd2 and In, a coarser mesh of k-points may change the gradient by up to a quarter, or by 0.04 × 10²¹ V/m² where it is small."]}, "run_times": {"this_property": ["Our DFT code, r²SCAN single point with electric field gradients (10 atoms, 1,690 k-points): 15 s on 16 vCPUs (AMD EPYC).", "Our DFT code, r²SCAN single point with electric field gradients (10 atoms, 784 k-points): 35 s on 4 vCPUs (AMD EPYC).", "Our DFT code, r²SCAN single point (10 atoms, 384 k-points): 31 s on 4 vCPUs (AMD EPYC).", "Together these used 8.4 vCPU-minutes."]}}